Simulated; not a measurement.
{"material": "amorphous SiO₂/largely crystalline HfO₂ with an oxide layer of 75% Mo and 25% Te", "family": "dipole layers between amorphous silica and largely crystalline hafnia", "design": {"dopant": "Te", "codopant": "Mo", "share": 75}, "added_cations_1e14_per_cm2": {"Mo": 5.44, "Te": 1.81}, "method": "Learned potentials made this structure. NEP89 quenched the two films, and PET-MAD relaxed them, and then, with every mass set to 25 u, melted the middle of the stack at 5000 K, held it at 3200 K for 4.5 ps, cooled it to 1400 K in 9 ps and then to 100 K, and relaxed it. r²SCAN at 500 eV (PAW, Γ point, dipole correction) then relaxed it for up to 12 steps, towards 0.12 eV/Å. Atoms tagged 0 stayed where the potentials put them, and those tagged 2 moved as one body. The undoped stacks' and crystalline oxides' values were calculated beforehand in the DFT code, with the same PAW files. A threshold shift is the vacuum step of a blank, which is the same stack with a layer of HfO₂, less this stack's.", "check_against_measurements": "This method missed its check: for six elements, differences between mean shifts were 0.32 V off, where 0.25 was allowed and predicting no change gives 0.44. That supports a large change's direction, and not its size. The other quantities are unchecked. No measured shift was compared for Mo. No measured shift was compared for Te.", "limits": "There is no silicon channel, gate metal or fixed charge, and the layer was put at the interface by hand. The potentials have no explicit long-range electrostatics. PET-MAD's energies favour large dipoles more than r²SCAN's do, so it probably exaggerates differences between layers. The slab's free faces can set its gap. The melt's height is fixed by an assumed volume for each oxide, which the added thickness mostly repeats.", "note": "This is one small glass. Its step scatters from glass to glass by 0.6 to 1.2 V, depending on the layer, so only the mean of many is a prediction. A state's shares are as the DFT code divides it among the atoms, and another division would give other shares.", "zero_of_the_shifts": "The blank only adds HfO₂ to HfO₂, which should shift nothing, yet its vacuum step lies 0.26 ± 0.05 V from that of the stack with no layer, for an unknown cause. So the zero of these shifts is unsure by about that much, and those from the blank were mostly more negative than the measured ones.", "threshold_shift_of_all_cells_V": {"mean": -0.479, "standard_error": 0.072, "cells": 123, "mean_from_the_stack_with_no_layer": -0.195}, "r2SCAN": {"vacuum_step_hafnia_less_silica_eV": 0.346, "slab_gap_eV": 2.07, "highest_filled_state_shares": {"Si": 0.0, "O": 0.95, "Hf": 0.05, "Mo": 0.0, "Te": 0.0}, "lowest_empty_state_shares": {"Si": 0.0, "O": 0.39, "Hf": 0.01, "Mo": 0.59, "Te": 0.0}, "threshold_shift_V": -1.587, "largest_force_left_eV_per_angstrom": 0.101, "dopants": {"Mo": {"effective_coordination_number": 3.87, "oxygen_bond_angstrom": 1.786, "share_of_its_oxygens_on_Si": 0.0, "share_of_its_oxygens_on_Hf": 0.39}, "Te": {"effective_coordination_number": 2.93, "oxygen_bond_angstrom": 1.87, "share_of_its_oxygens_on_Si": 0.33, "share_of_its_oxygens_on_Hf": 0.0}}, "Si_O_Si_bridges": 47, "oxygens_on_one_Si": 2, "O_O_bonds": 0}, "structure_from_the_learned_potentials": {"cell_angstrom": [10.5, 10.5, 31.0], "elements": "Si Si O O O O Si Si O Si Si Si O O Si O O O O O Si Si Si O Si Si O O Si Si O Si O O O O O Si Si O O O O O O O O O O O Si O Si O O O Si O O O Si O O O O O O O O Si Si O O O O O Hf Hf Hf O O O Hf O O O O O Hf O Hf O Hf O O O O Hf O O Hf O Hf Hf Hf O O Hf Hf O Hf O O O O O Hf O O O O O Hf Hf Hf O Hf O Hf O O O O O O Hf O O O O O Hf O Hf O Mo Mo O O Te O O Te O O O O O O Mo O O O O O O Mo O O Mo O O O Mo", "tags": "111011101000100000101010100111110001000011100110010010100101111001100101112111111212122221212121122212221112112222121112212121122211112222221121111111111111111111111111111111", "positions_angstrom": [[1.558, 0.188, 12.413], [8.045, 1.099, 9.368], [1.836, 5.695, 9.731], [2.651, 1.291, 7.416], [1.225, 0.278, 15.663], [7.868, 9.667, 12.301], [3.566, 8.448, 12.789], [8.625, 1.405, 6.306], [9.542, 7.673, 12.32], [2.862, 2.906, 7.346], [1.826, 6.92, 8.699], [10.411, 3.842, 6.256], [4.825, 8.906, 13.755], [6.499, 3.457, 7.579], [7.624, 4.631, 7.624], [4.256, 3.054, 6.425], [7.015, 5.874, 6.8], [8.949, 10.359, 5.884], [7.099, 6.879, 12.654], [7.37, 8.236, 5.758], [8.978, 0.381, 12.11], [3.783, 0.12, 7.453], [2.662, 4.377, 10.144], [3.461, 9.398, 6.422], [7.975, 8.05, 11.919], [7.291, 8.768, 8.964], [8.755, 1.414, 7.949], [8.858, 4.29, 19.835], [9.036, 3.338, 12.77], [7.644, 3.885, 10.373], [1.325, 4.303, 20.12], [3.76, 5.31, 12.746], [2.096, 7.242, 5.553], [6.136, 8.044, 8.074], [7.091, 1.838, 5.82], [2.638, 4.285, 13.359], [9.135, 4.276, 7.169], [0.604, 6.722, 6.04], [6.324, 7.329, 6.61], [3.176, 3.6, 8.804], [1.963, 1.659, 12.977], [10.469, 10.417, 12.596], [7.215, 2.384, 9.916], [7.843, 4.937, 9.187], [9.776, 2.42, 5.674], [7.611, 7.985, 10.347], [1.714, 8.317, 9.538], [1.421, 3.504, 6.839], [3.222, 7.095, 7.876], [9.034, 3.727, 11.19], [3.409, 7.758, 6.398], [8.639, 8.682, 8.005], [6.737, 5.268, 12.766], [4.869, 7.239, 5.889], [3.822, 8.694, 11.202], [10.0, 7.893, 5.775], [8.78, 8.806, 6.356], [2.015, 0.058, 10.861], [7.026, 10.352, 9.212], [6.538, 4.57, 11.319], [1.59, 3.23, 12.674], [5.242, 5.176, 13.418], [1.708, 3.421, 11.057], [5.224, 0.85, 7.229], [3.758, 9.966, 8.914], [0.086, 3.522, 13.225], [3.823, 4.941, 11.154], [0.204, 5.249, 5.42], [0.657, 6.54, 7.657], [2.825, 9.378, 10.084], [5.748, 2.313, 6.707], [9.119, 0.688, 10.521], [2.356, 1.863, 17.719], [6.199, 2.481, 21.931], [7.931, 2.491, 25.575], [3.418, 0.66, 19.888], [7.612, 5.899, 20.304], [4.892, 4.173, 21.451], [4.773, 7.731, 21.413], [9.259, 0.244, 17.059], [6.208, 9.391, 21.841], [2.681, 5.996, 25.569], [10.014, 7.782, 21.502], [10.372, 2.494, 25.518], [0.181, 2.608, 18.67], [7.933, 5.99, 25.57], [2.674, 9.495, 25.572], [10.326, 7.746, 23.561], [9.077, 7.743, 25.148], [2.325, 9.453, 13.196], [6.49, 9.491, 24.048], [0.981, 2.431, 21.84], [9.078, 0.74, 25.15], [9.763, 2.7, 16.043], [7.604, 4.238, 23.758], [9.016, 5.918, 21.752], [8.499, 7.776, 20.131], [3.824, 0.742, 25.148], [5.076, 0.741, 23.563], [7.606, 0.738, 23.762], [2.112, 2.313, 19.965], [5.077, 7.74, 23.561], [3.824, 7.744, 25.145], [3.827, 4.243, 25.15], [10.075, 0.754, 21.456], [8.938, 9.555, 21.793], [3.647, 2.584, 21.451], [1.241, 5.996, 24.042], [7.522, 9.591, 20.275], [6.225, 6.08, 21.882], [6.491, 5.99, 24.047], [7.605, 7.742, 23.76], [5.076, 4.241, 23.565], [10.328, 0.742, 23.562], [0.979, 9.458, 21.927], [10.373, 5.995, 25.515], [2.062, 6.213, 20.151], [5.995, 7.712, 19.701], [3.639, 3.93, 16.217], [2.354, 7.746, 23.754], [2.356, 0.745, 23.756], [0.815, 7.796, 19.938], [6.49, 2.488, 24.048], [7.516, 2.462, 20.201], [1.238, 9.495, 24.043], [8.955, 2.53, 21.658], [4.773, 0.771, 21.409], [10.369, 9.495, 25.517], [1.241, 2.494, 24.045], [2.679, 2.495, 25.574], [6.803, 10.275, 15.514], [7.225, 9.243, 18.086], [0.988, 6.086, 21.918], [8.972, 9.189, 14.653], [5.115, 9.491, 25.515], [9.078, 4.239, 25.145], [5.121, 2.491, 25.522], [5.123, 5.995, 25.521], [7.926, 9.491, 25.58], [2.355, 4.244, 23.758], [3.696, 9.475, 21.724], [10.215, 4.209, 21.42], [10.327, 4.24, 23.56], [2.22, 9.488, 20.234], [3.775, 3.699, 19.13], [8.408, 6.037, 16.585], [3.744, 4.763, 17.687], [6.196, 0.788, 20.008], [9.438, 8.032, 16.956], [5.368, 0.148, 14.456], [5.134, 5.956, 17.642], [3.71, 5.832, 21.352], [10.205, 7.886, 14.127], [4.089, 0.356, 15.81], [6.3, 4.231, 20.034], [7.628, 6.284, 18.228], [7.929, 4.347, 13.443], [9.802, 5.114, 17.32], [6.951, 7.558, 16.206], [8.391, 9.407, 16.58], [0.935, 0.614, 19.989], [4.613, 8.599, 17.281], [7.415, 4.822, 15.987], [3.269, 6.868, 13.024], [2.141, 9.572, 17.992], [8.682, 0.71, 19.93], [2.443, 0.357, 16.843], [2.332, 5.774, 18.019], [7.823, 2.6, 18.099], [5.931, 7.688, 17.767], [8.571, 1.754, 12.9], [3.375, 7.796, 19.891], [9.283, 6.421, 14.829], [9.445, 3.213, 17.626]]}, "structure_after_r2SCAN": {"cell_angstrom": [10.5, 10.5, 31.0], "elements": "Si Si O O O O Si Si O Si Si Si O O Si O O O O O Si Si Si O Si Si O O Si Si O Si O O O O O Si Si O O O O O O O O O O O Si O Si O O O Si O O O Si O O O O O O O O Si Si O O O O O Hf Hf Hf O O O Hf O O O O O Hf O Hf O Hf O O O O Hf O O Hf O Hf Hf Hf O O Hf Hf O Hf O O O O O Hf O O O O O Hf Hf Hf O Hf O Hf O O O O O O Hf O O O O O Hf O Hf O Mo Mo O O Te O O Te O O O O O O Mo O O O O O O Mo O O Mo O O O Mo", "tags": "111011101000100000101010100111110001000011100110010010100101111001100101112111111212122221212121122212221112112222121112212121122211112222221121111111111111111111111111111111", "positions_angstrom": [[1.547, 0.134, 12.416], [8.054, 1.088, 9.376], [1.841, 5.693, 9.727], [2.651, 1.291, 7.416], [0.982, -0.636, 15.675], [7.901, 9.618, 12.326], [3.552, 8.383, 12.747], [8.625, 1.405, 6.306], [9.484, 7.542, 12.424], [2.862, 2.906, 7.346], [1.826, 6.92, 8.699], [10.411, 3.842, 6.256], [4.843, 8.826, 13.658], [6.499, 3.457, 7.579], [7.624, 4.631, 7.624], [4.256, 3.054, 6.425], [7.015, 5.874, 6.8], [8.949, 10.359, 5.884], [7.029, 6.84, 12.611], [7.37, 8.236, 5.758], [8.984, 0.339, 12.11], [3.783, 0.12, 7.453], [2.642, 4.359, 10.15], [3.461, 9.398, 6.422], [7.972, 8.002, 11.941], [7.291, 8.768, 8.964], [8.755, 1.414, 7.949], [8.632, 3.711, 19.854], [9.025, 3.297, 12.746], [7.642, 3.871, 10.364], [1.092, 3.694, 20.185], [3.744, 5.258, 12.735], [2.096, 7.242, 5.553], [6.136, 8.044, 8.074], [7.091, 1.838, 5.82], [2.632, 4.227, 13.342], [9.135, 4.276, 7.169], [0.604, 6.722, 6.04], [6.324, 7.329, 6.61], [3.176, 3.6, 8.804], [1.951, 1.609, 12.97], [10.462, 10.374, 12.601], [7.216, 2.374, 9.894], [7.843, 4.937, 9.187], [9.776, 2.42, 5.674], [7.631, 7.991, 10.348], [1.685, 8.33, 9.497], [1.421, 3.504, 6.839], [3.222, 7.095, 7.876], [9.035, 3.703, 11.167], [3.409, 7.758, 6.398], [8.639, 8.682, 8.005], [6.708, 5.228, 12.742], [4.869, 7.239, 5.889], [3.79, 8.625, 11.154], [10.0, 7.893, 5.775], [8.78, 8.806, 6.356], [2.004, 0.038, 10.855], [7.026, 10.352, 9.212], [6.514, 4.534, 11.29], [1.577, 3.177, 12.671], [5.22, 5.104, 13.402], [1.689, 3.394, 11.049], [5.224, 0.85, 7.229], [3.758, 9.966, 8.914], [0.07, 3.468, 13.213], [3.817, 4.895, 11.142], [0.204, 5.249, 5.42], [0.657, 6.54, 7.657], [2.809, 9.366, 10.072], [5.748, 2.313, 6.707], [9.127, 0.657, 10.513], [1.95, 1.111, 17.696], [5.951, 1.87, 22.008], [7.678, 1.877, 25.657], [3.154, 0.052, 19.943], [7.358, 5.3, 20.354], [4.685, 3.585, 21.571], [4.529, 7.122, 21.496], [9.069, -0.32, 17.294], [5.95, 8.75, 21.901], [2.428, 5.381, 25.651], [9.755, 7.17, 21.587], [10.12, 1.88, 25.6], [-0.099, 2.016, 18.772], [7.68, 5.375, 25.652], [2.421, 8.88, 25.655], [10.073, 7.132, 23.644], [8.824, 7.129, 25.23], [2.331, 9.398, 13.163], [6.237, 8.876, 24.13], [0.736, 1.818, 21.894], [8.825, 0.126, 25.232], [9.487, 2.16, 16.147], [7.351, 3.623, 23.841], [8.75, 5.296, 21.811], [8.248, 7.171, 20.203], [3.572, 0.128, 25.23], [4.824, 0.127, 23.646], [7.353, 0.124, 23.844], [1.838, 1.694, 19.999], [4.824, 7.126, 23.643], [3.572, 7.13, 25.227], [3.574, 3.629, 25.232], [9.824, 0.151, 21.539], [8.682, 8.948, 21.876], [3.417, 2.029, 21.421], [0.988, 5.382, 24.124], [7.277, 8.983, 20.374], [5.978, 5.467, 21.956], [6.238, 5.376, 24.129], [7.352, 7.128, 23.842], [4.824, 3.627, 23.647], [10.075, 0.128, 23.644], [0.717, 8.854, 22.01], [10.12, 5.381, 25.597], [1.813, 5.608, 20.233], [5.74, 6.999, 19.739], [3.132, 3.458, 16.115], [2.102, 7.132, 23.836], [2.103, 0.131, 23.839], [0.56, 7.185, 20.034], [6.237, 1.874, 24.13], [7.25, 1.846, 20.283], [0.985, 8.881, 24.125], [8.701, 1.951, 21.716], [4.505, 0.181, 21.477], [10.116, 8.881, 25.6], [0.988, 1.88, 24.127], [2.426, 1.88, 25.656], [6.584, 9.835, 15.744], [6.959, 8.664, 18.207], [0.733, 5.468, 21.99], [8.734, 8.804, 14.805], [4.862, 8.876, 25.598], [8.825, 3.625, 25.228], [4.868, 1.876, 25.604], [4.87, 5.38, 25.603], [7.673, 8.877, 25.663], [2.102, 3.63, 23.841], [3.448, 8.883, 21.804], [9.975, 3.609, 21.487], [10.074, 3.626, 23.642], [1.962, 8.877, 20.338], [3.425, 2.979, 18.922], [8.297, 5.562, 16.639], [3.396, 4.178, 17.626], [5.935, 0.181, 20.092], [9.179, 7.511, 17.081], [5.216, -0.09, 14.71], [4.874, 5.314, 17.591], [3.469, 5.195, 21.389], [10.073, 7.634, 14.284], [3.839, -0.281, 15.934], [6.035, 3.622, 20.091], [7.409, 5.679, 18.245], [7.906, 4.304, 13.389], [9.609, 4.557, 17.354], [6.716, 7.045, 16.275], [8.135, 8.911, 16.759], [0.668, -0.006, 20.053], [4.383, 7.989, 17.385], [7.314, 4.413, 15.898], [3.246, 6.808, 12.984], [1.872, 8.859, 18.1], [8.421, 0.108, 20.019], [2.154, -0.409, 16.905], [2.06, 5.231, 18.096], [7.554, 2.021, 18.168], [5.679, 7.015, 17.808], [8.556, 1.72, 12.867], [3.124, 7.193, 19.998], [9.23, 6.093, 14.909], [9.174, 2.654, 17.738]]}, "run_times": ["melt and quench of 2 cells with the learned potential PET-MAD, 64 runs (174 atoms): 2,649 to 7,517 s each on 4 vCPUs (AMD EPYC, Intel Xeon).", "r²SCAN relaxation, 128 runs (174 atoms): 119 to 996 s each on 16 vCPUs (AMD EPYC, Intel Xeon).", "HSE06 single point, 4 runs (174 atoms): 611 to 1,104 s each on 16 vCPUs (AMD EPYC, Intel Xeon)."]}